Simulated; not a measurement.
{"formula": "La2MnRh4Ge3", "space_group": "P-4m2", "property": "electric field gradients and quadrupole couplings", "method": {"name": "r²SCAN", "program": "dft", "known_error": "In our tests on 74 crystals, none a known magnet or with a U, 83 quadrupole couplings lay typically 10% from the measured ones, but small ones can be far off, and in four salts with nearly degenerate d orbitals Fe's Mössbauer splittings were mostly 1.6 to 3 times too large."}, "notes": ["The gradients are for atoms at rest. Vzz is the tensor's principal value of largest size. A coupling is the size of eQVzz/h, for the isotope's tabulated quadrupole moment Q (Stone, IAEA, INDC(NDS)-0833, 2021). A site's number counts its element's sites in the structure's order.", "The gradients are those of the magnetic state, whose order, uneven filling of the orbitals or slight distortion can give a site a gradient or an asymmetry that the structure's symmetry forbids. Where it makes a site's atoms differ, the largest is given. An NQR line leaves out the hyperfine field of that order, which would split it.", "The remaining notes are on the crystal's structure and ground state.", "r²SCAN can give a metal moments that are too large, or that the real one lacks, and can choose the wrong order."], "values": {"sites": {"La": {"Vzz_1e21_V_per_m2": -3.13, "asymmetry": 0.75, "isotope": "139La", "quadrupole_coupling_size_MHz": 15.6, "highest_NQR_line_MHz": 3.14}, "Mn": {"Vzz_1e21_V_per_m2": 2.2, "asymmetry": 0.0, "Vzz_axis": "along c", "isotope": "55Mn", "quadrupole_coupling_size_MHz": 17.6, "highest_NQR_line_MHz": 5.27}, "Rh1": {"Vzz_1e21_V_per_m2": 0.94, "asymmetry": 0.0}, "Rh2": {"Vzz_1e21_V_per_m2": null}, "Rh3": {"Vzz_1e21_V_per_m2": 9.45, "asymmetry": 0.01}, "Ge1": {"Vzz_1e21_V_per_m2": -3.6, "asymmetry": 0.0, "isotope": "73Ge", "quadrupole_coupling_size_MHz": 17.1, "highest_NQR_line_MHz": 2.84}, "Ge2": {"Vzz_1e21_V_per_m2": -4.12, "asymmetry": 0.06, "isotope": "73Ge", "quadrupole_coupling_size_MHz": 19.5, "highest_NQR_line_MHz": 3.26}}}, "structure": {"cell": {"a": 4.224, "c": 10.419}, "sites": [["La", "2g", 0, 0.5, 0.2504], ["Mn", "1a", 0, 0, 0], ["Rh", "1c", 0.5, 0.5, 0.5], ["Rh", "1d", 0, 0, 0.5], ["Rh", "2g", 0, 0.5, 0.8672], ["Ge", "1b", 0.5, 0.5, 0], ["Ge", "2g", 0, 0.5, 0.6264]], "relaxed_in": "r²SCAN", "starting_structure": "a calculated one from the Alexandria database"}, "ground_state": {"method": "r²SCAN", "program": "dft", "energy_above_hull_meV_per_atom": 0, "magnetic_order": "antiferromagnetic"}, "notes_on_the_results": {"notes": ["In 10²¹ V/m², Vzz comes out as −0.12 (asymmetry 0.00) at Rh2. That isn't given as a value, since it changes much with the k-points.", "By Löwdin's projections, Mn's d orbitals hold 5.52 electrons, and dxy + dx²−y² − (dxz + dyz)/2 − dz² is +0.01, with z along the axis of Vzz. These counts move charge from anions to cations, so they compare only between sites with like neighbours, and to about 0.03 electron. A positive imbalance makes Vzz more positive, but uneven p orbitals, which aren't counted, often outweigh it.", "At La, Rh1, Rh3, Ge1 and Ge2, a coarser mesh of k-points may change the gradient by up to a quarter, or by 0.04 × 10²¹ V/m² where it is small."]}, "run_times": {"this_property": ["r²SCAN single point with electric field gradients, 2 runs (20 atoms, spin-polarised): 60 s (243 k-points) and 2.2 min (512 k-points) on 16 vCPUs (AMD EPYC).", "r²SCAN single point (20 atoms, 243 k-points, spin-polarised): 96 s on 16 vCPUs (AMD EPYC).", "Together these used 77 vCPU-minutes."]}}